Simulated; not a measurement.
{"formula": "CsTiSe2", "space_group": "C2/c", "property": "band gap", "method": {"name": "HSE06, without phonons or spin–orbit coupling", "program": "dft", "known_error": "In our tests on 44 magnetic insulators of 3d metals, HSE06 missed the measured gap, mostly an edge of absorption, by 0.7 eV on average, and was usually too wide."}, "notes": ["Whether the gap is direct is judged in the zone of the magnetic cell, which is twice as large as the crystal's primitive cell and folds its bands.", "HSE06 can hold up moments and open a false gap in a compound that is really a metal, as many with one d electron or a mixed valence are.", "The remaining notes are on the crystal's structure and ground state.", "r²SCAN+rVV10 can choose the wrong magnetic order, or give one to a crystal that really has none."], "caution": "The crystal's structure or ground state is in some doubt; see the notes after the results.", "values": {"band_gap_eV": 1.9, "gap_type": "indirect", "least_direct_gap_eV": 2.04, "sizes_of_the_largest_moments_within_atomic_spheres_μB": {"Ti": 0.81}}, "structure": {"cell": {"a": 7.704, "b": 12.7, "c": 6.104, "beta": 112.9}, "sites": [["Cs", "4e", 0, 0.1485, 0.25], ["Ti", "4e", 0, 0.5033, 0.25], ["Se", "8f", 0.1954, 0.395, 0.1026]], "relaxed_in": "r²SCAN+rVV10", "starting_structure": "a calculated one from the Open Quantum Materials Database"}, "ground_state": {"method": "r²SCAN+rVV10", "program": "dft", "energy_above_hull_meV_per_atom": 12, "band_gap_eV": 0.9, "magnetic_order": "antiferromagnetic", "kind_of_order_is_decided_in_this_method": false}, "notes_on_the_results": {"notes": ["The remaining notes are on the crystal's structure and ground state.", "The magnetic order is undecided, since the lowest states are too close to rank with confidence."]}, "run_times": {"this_property": ["HSE06 single point with band energies (16 atoms, 18 k-points, bands at 9 k-points, spin-polarised): 87 s on 32 vCPUs (Intel Xeon)."]}}